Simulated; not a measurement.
{"formula": "BaRuV2O8", "space_group": "P-3", "property": "band gap", "method": {"name": "HSE06, without phonons or spin–orbit coupling", "program": "dft", "known_error": "In our one test on a magnet of a 4d or 5d metal HSE06's gap was about 2 eV wider than the measured one, and in 44 magnetic insulators of 3d metals it missed by 0.7 eV on average."}, "notes": ["Whether the gap is direct is judged in the zone of the magnetic cell, which is twice as large as the crystal's primitive cell and folds its bands.", "The remaining notes are on the crystal's structure and ground state.", "r²SCAN can choose the wrong magnetic order, or give one to a crystal that really has none."], "caution": "Some of these results are doubtful; see the notes after them.", "values": {"band_gap_eV": 1.82, "gap_type": "indirect", "least_direct_gap_eV": 1.92}, "structure": {"cell": {"a": 5.33, "c": 7.288}, "sites": [["Ba", "1a", 0, 0, 0], ["Ru", "1b", 0, 0, 0.5], ["V", "2d", "1/3", "2/3", 0.2681], ["O", "2d", "1/3", "2/3", 0.0416], ["O", "6g", 0.0772, 0.32, 0.335]], "relaxed_in": "r²SCAN", "starting_structure": "a calculated one from the Alexandria database"}, "ground_state": {"method": "r²SCAN", "program": "dft", "energy_above_hull_meV_per_atom": 39, "band_gap_eV": 0.44, "magnetic_order": "antiferromagnetic"}, "notes_on_the_results": {"notes": ["HSE06 can hold up moments and open a false gap in a compound of a 4d or 5d metal that is really a metal, as many ruthenates and molybdates are.", "The remaining notes are on the crystal's structure and ground state.", "In its magnetic order, a distortion strains the crystal by up to 0.8% and shifts atoms by up to 0.07 Å, which is averaged out in the structure that is given.", "The ground state leaves out spin–orbit coupling, which is strong on Ru, and can change or remove the moments, and with them the order and any gap."]}, "run_times": {"this_property": ["HSE06 single point with band energies (24 atoms, 24 k-points, bands at 6 k-points, spin-polarised): 1.7 min on 16 vCPUs (AMD EPYC)."]}}